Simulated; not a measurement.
{"formula": "RbCdSbS3", "space_group": "P2_1/m", "property": "orbital make-up of the electronic states", "method": {"name": "r²SCAN+rVV10, with Löwdin's projections of the states", "program": "our DFT code", "known_error": "In our tests on 61 crystals, our DFT code and VASP agreed within 0.05 eV on a centre and 1 point on a share nine times in ten, but another choice of orbitals often changes a share by 10 to 60% of itself, and typically moves a centre by 0.1 eV, or by 0.3 for an early metal's d and 0.7 for a metal's p."}, "notes": ["Our DFT code projects the states on free atoms' orbitals, made orthogonal by Löwdin's method, and our own script averages over energy, so counts and shares are approximate.", "A shell's centre is the mean energy of the middle 80% of its filled states, over all its element's atoms, and its marks are the means around their 10% and 90% points. Its count includes its share of the bonds, so a formally empty shell has one too.", "In our tests against measurement (in arXiv:1505.05245 and arXiv:2007.11150), r²SCAN put the d states of Zn and Cd 1.6 to 3.2 eV too high.", "Energies are from the valence-band top, and states are counted down to −17 eV. A shell may have gaps between its marks, so its centre is a mean and needn't be a level. Weight in a distant band can pull a mark far out, and the centre too.", "The shares of the highest filled and the lowest empty state are means over any states that are degenerate with them. Those within 0.3 eV can differ, since a flatter band nearby can outweigh that state.", "The rest of the states lies in shells that aren't named, such as most elements' outer s, or in no orbital, as between the atoms. Most metals' empty p shells aren't projected on, so their neighbours' counts and shares take in part of that weight.", "These states are calculated without spin–orbit coupling, which would split Rb 4p and Sb 5p.", "The remaining notes are on the crystal's structure and ground state.", "The gap in r²SCAN+rVV10 is typically 20 to 30% too narrow, by our tests."], "structure": {"cell": {"a": 9.066, "b": 4.074, "c": 9.857, "beta": 102.08}, "sites": [["Rb", "2e", 0.1706, 0.25, 0.2165], ["Cd", "2e", 0.1071, 0.25, 0.6052], ["Sb", "2e", 0.647, 0.25, 0.1327], ["S", "2e", 0.154, 0.25, 0.8695], ["S", "2e", 0.5772, 0.25, 0.8805], ["S", "2e", 0.8106, 0.25, 0.5106]], "relaxed_in": "r²SCAN+rVV10", "starting_structure": "a calculated one from the Alexandria database"}, "values": {"filled_shells": {"Rb 4p": {"electrons_per_atom": 6.0, "centre_eV": -10.24, "lower_mark_eV": -10.4, "upper_mark_eV": -10.1}, "Cd 4d": {"electrons_per_atom": 10.0, "centre_eV": -7.49, "lower_mark_eV": -7.8, "upper_mark_eV": -7.0}, "Sb 5s": {"electrons_per_atom": 1.9, "centre_eV": -7.72, "lower_mark_eV": -13.0, "upper_mark_eV": -0.5}, "Sb 5p": {"electrons_per_atom": 2.3, "centre_eV": null, "lower_mark_eV": null, "upper_mark_eV": -1.6}, "S 3p": {"electrons_per_atom": 4.9, "centre_eV": -1.83, "lower_mark_eV": -4.7, "upper_mark_eV": -0.3}}, "shares_within_0.3_eV_of_the_valence_band_top_percent": {"S 3p": 81, "Sb 5s": 10, "Sb 5p": 4, "Cd 4d": 2, "the rest": 3}, "shares_within_0.3_eV_of_the_conduction_band_bottom_percent": {"Sb 5p": 64, "S 3p": 15, "Sb 5s": 1, "the rest": 20}, "shares_of_the_highest_filled_state_percent": {"S 3p": 80, "Sb 5s": 11, "Sb 5p": 6, "Cd 4d": 1, "the rest": 2}, "shares_of_the_lowest_empty_state_percent": {"Sb 5p": 63, "S 3p": 11, "Sb 5s": 1, "the rest": 25}}, "ground_state": {"method": "r²SCAN+rVV10", "program": "our DFT code", "energy_above_hull_meV_per_atom": 63, "magnetic_order": "none"}, "notes_on_the_results": {"notes": ["Part of Sb 5p lies far down, among the s bands, which pull its lower mark down to −11.7 eV, and can pull its centre too, which comes out at −4.08 eV, so neither is given as a value.", "The highest energy at which Rb 4p holds most of the states is −10.10 eV, and the next band begins 1.30 eV above that."]}, "run_times": {"this_property": ["Our DFT code, r²SCAN+rVV10 single point with density of states (12 atoms, 54 k-points, 588-point k-mesh for the density of states): 67 s on 16 vCPUs (Intel Xeon)."]}}